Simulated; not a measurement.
{"formula": "BaAu2GeTe2S2", "space_group": "C2", "property": "large polarons", "method": {"name": "r²SCAN+rVV10, by Fröhlich's model and Feynman's solution of it, from the band masses, the Born charges and the vibrations at Γ, with the response to a field in r²SCAN", "program": "dft", "known_error": "In our tests on six simple semiconductors and halides, the electrons' coupling lay within 20% of the value that follows from measurements in five (listed by Devreese, arXiv:cond-mat/0004497) and was half of it in CuCl (whose measured phonon we took from memory), and holes, edges of d or f bands and compounds of Pb, Bi or Po weren't tested."}, "notes": ["Spin–orbit coupling is left out. Where an edge is made of the levels of Au or Te, other than s levels, it can change that carrier's mass severalfold, and the other values change with the mass.", "Masses are in electron masses, at the polar phonons' energy from each band edge, and α is the Fröhlich coupling. The model leaves out short-range forces, which can trap a carrier whatever its α.", "Here k is in the reciprocal vectors of the cell that is given.", "The remaining notes are on the crystal's structure and ground state.", "Without spin–orbit coupling, a narrow gap in r²SCAN+rVV10 of a compound of Sb, Te, Hg or Tl can be too wide as well as too narrow."], "caution": "Some of these results are doubtful; see the notes after them.", "values": {"electron_frohlich_coupling": null, "electron_polaron_binding_meV": null, "electron_polaron_mass_m_e": null, "hole_frohlich_coupling": null, "hole_polaron_binding_meV": null, "hole_polaron_mass_m_e": null, "mean_longitudinal_polar_phonon_meV": null}, "structure": {"cell": {"a": 10.332, "b": 8.424, "c": 6.775, "beta": 127.82}, "sites": [["Ba", "2a", 0, 0, 0], ["Au", "2b", 0, 0.3296, 0.5], ["Au", "2b", 0, 0.6792, 0.5], ["Ge", "2a", 0, 0.4719, 0], ["Te", "4c", 0.1936, 0.6567, 0.3802], ["S", "4c", 0.1536, 0.3227, 0.9394]], "relaxed_in": "r²SCAN+rVV10", "starting_structure": "a calculated one from the Open Quantum Materials Database"}, "ground_state": {"method": "r²SCAN+rVV10", "program": "dft", "energy_above_hull_meV_per_atom": 119, "magnetic_order": "none"}, "notes_on_the_results": {"notes": ["A polar vibration is so soft that the coupling depends on small errors in the forces. The lowest polar one lies at 13 cm⁻¹, and its kinetic energy is 67% Ba, 17% Au and 12% Te. Adding (2.5 meV)² to the square of each vibration's energy changes the coupling by more than our limit of 8%.", "ε∞ is 7.94 and ε₀ is too large to be sure of, and 1/ε∞ − 1/ε₀, as a mean over directions, is 0.0709. The longitudinal polar modes that screen most lie between 2 and 37 meV. One mean stands for them only roughly. Of all this, only ε∞ counts as a value.", "Electrons, at the zone-boundary point k = (0, 1, 0): the conductivity mass is 0.85, and α uses ⟨√m⟩² = 0.99. Summed over the polar modes, α is 3.73, and with a mean phonon of 7 meV the length √(ħ/2mω) is 23.6 Å. The polaron is bound by 27.2 meV, and its mass is 2.6. With the band's anisotropy, the coupling is taken to add to the polaron's mass as α = 4.46 would in a round band. By direction and band, the masses run from about 0.48 to 3.6 or more, so one mass stands for them only roughly. None of these numbers for the electrons counts as a value, since they rest on that soft vibration.", "Holes, at the zone-boundary point k = (0, 1, 0): the conductivity mass is 1.3, and α uses ⟨√m⟩² = 1.7. Summed over the polar modes, α is 4.91, and with a mean phonon of 7 meV the length √(ħ/2mω) is 18.4 Å. The polaron is bound by 34.8 meV, and its mass is 52. With the band's anisotropy, the coupling is taken to add to the polaron's mass as α = 8.33 would in a round band. By direction and band, the masses run from about 0.52 to 17 or more, so one mass stands for them only roughly. The polaron's mass is unsure, since at so strong a coupling it rises steeply with any error in α, and the carrier may trap itself. None of these numbers for the holes counts as a value, since they rest on that soft vibration.", "The lowest vibration at Γ, at 13 cm⁻¹, is too near zero to tell whether the crystal would distort.", "The stiffness against its softest strain is too small, or too uncertain, to tell whether the structure is mechanically stable.", "With so narrow a calculated gap, ε∞ and a light band's mass can be far off, and the polarons' values with them."]}, "run_times": {"this_property": ["r²SCAN+rVV10 finite-difference Γ-point phonons with their ground state, 2 runs (8 atoms): 3.6 min (100 k-points) and 7.3 min (360 k-points) on 16 vCPUs (Intel Xeon).", "r²SCAN DFPT permittivity and Born charges with their ground state (8 atoms, 100 k-points, further k-points of its own for the field's response): 55 s on 16 vCPUs (Intel Xeon).", "r²SCAN+rVV10 single point with band energies (8 atoms, 100 k-points, bands at 105 k-points): 27 s on 16 vCPUs (Intel Xeon).", "Together these used 3.3 vCPU-hours."]}}